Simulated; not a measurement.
{"subject": "A step of wet etching: the Ge–Ge bond of Ge(GeH₃)(OH)F–GeH₃, attacked in water by F⁻, with 3 further water molecules", "context": "The cluster is a free molecule that stands for one site of germanium, with no lattice to hold it. The etchant is met in ammonium fluoride and buffered HF. Clusters and etchants are crossed systematically, so this needn't be a workable etch, and one step's rate isn't a film's etch rate.", "cluster_smiles": "[OH][Ge:1]([F])([GeH3])[GeH3:2]", "etchant_smiles": "[F-:3]", "numbered_atoms": "1 is the centre, 2 leaves it, and 3 or an atom like it attacks. Protons on N, O, S and halogens are free to move, so the names are of the starting forms.", "total_charge": -1, "method": {"search": "A learned potential (OrbMol-v2), with a correction for the solvent that we fitted to DFT, searched at random for the complexes, intermediates and saddles, with protons passing directly or by way of the other molecules. It kept only paths on which the named etchant breaks the named bond, though a water may bind the centre too, and which leave the cluster's other bonds whole. So an attack by another of the molecules, on another bond or on a capping group may be faster. Most of that search ran on a quicker network that we taught to copy the potential, which then refined the lowest. All structures are closed shells, so no path by way of radicals, or of the solid's own electrons and holes, was searched.", "structures_and_vibrations": "B3LYP-D4 in PySCF, in a C-PCM continuum of water with SMD's radii (but at least 2 Å for metals), then converged the lowest candidates, followed each saddle downhill to both its ends by relaxations in short steps, and gave the vibrations, by differences of its forces. Its basis is def2-SVP on H to F, and def2-TZVP on heavier atoms without the main groups' f functions, with diffuse functions on N, chalcogens and halogens. Every structure, vibration and energy here is from DFT or beyond. ", "energies": "Final energies are single points by PySCF, in the def2-TZVPD basis with density fitting, in SMD's continuum of water at 25 °C, with SMD18's radii for Br and I and at least 2 Å for each metal. Elements past Kr have def2's scalar-relativistic core potentials, and there is no other relativity, no spin–orbit coupling and no counterpoise correction. The second continuum is C-PCM, with 1.2 times the van der Waals radii (1.32 Å for H, and at least 2.4 Å for metals) and no surface tensions. The values in a vacuum are on the same structures. There most ions with two or more negative charges don't bind their last electrons, which only the basis holds in. CCSD(T) is a composite estimate of its basis limit in a vacuum, with ωB97M-V's solvation energy added: Hartree–Fock in quadruple zeta, MP2's correlation extrapolated from triple and quadruple zeta (both by PySCF), and Psi4's DLPNO-CCSD(T) less its local MP2 in triple zeta, with its normal cut-offs, but for a tight one on pairs and looser ones on triples. The bases are jun-cc-pV(n+d)Z for H, B to F and Al to Cl, cc-pwCVnZ for the d block, and aug-cc-pwCVnZ less its highest diffuse shell for the heavier p block, with core potentials from Cu on. The d block's outer cores and the heavier p block's d shells are correlated, and other cores are frozen. On 14 small reactions of ours, the local approximation was 0.014 eV (0.6% of their mean size) from canonical CCSD(T) on average, and at most 0.04 eV (3%), and bound every complex a little too weakly.", "charges_and_bond_orders": "Charges, Wiberg's bond orders (both in intrinsic atomic orbitals) and frontier levels are ωB97M-V's in SMD. Atoms are numbered by their lines in that point's own structure, and angles are in degrees.", "free_energies": "A free energy adds to each method's energy the zero-point and thermal terms of a rigid rotor and harmonic oscillator, with Grimme's free-rotor entropy for soft modes, at 1 mol/L. Each state is the lowest arrangement that was found for it, with no symmetry number or entropy of conformers, so values are for one bond. Changes of conformer and of hydrogen bonds, the moves of protons away from an intermediate's centre or within the reactants' and products' complexes, and a metal's uptake of water are all taken to be fast.", "barriers_and_rates": "The barrier is the largest rise in free energy along the path, from the separate reactants, their complex, or any intermediate that is reached before that rise's top. B3LYP-D4, with estimated thermal terms, judges which minima off the path are so reached. But where such a minimum seemed deep enough to raise the barrier, and its way in lay within about 30 kJ/mol of that top, ωB97M-V at 25 °C settles it for all methods. Every method's barrier is along the path that is lowest by ωB97M-V, which needn't be its own lowest. Rates are Eyring's, with no tunnelling or recrossing. The continuum is that of pure water at 25 °C at every temperature, which is a rough stand-in for a hot or concentrated bath, and its own entropy is counted in the energy. Bringing molecules together costs a gas's entropy here, so a barrier from the separate reactants probably grows too fast with temperature, by roughly 15 kJ/mol in 100 K, and these rates give no reliable activation energy."}, "known_errors": "These calculations missed their check against measurements, in every method. On 31 measured rates of molecules in water, ωB97M-V's barriers are 13 kJ/mol (17%) off on average, which is over a hundredfold in rate. It orders 49 of 53 clearly different pairs of molecules' rates rightly, but its differences are about as far off as the measured ones are large. Against 19 etch rates of Si, Ge and their compounds, each taken as one site's barrier, it's 27 kJ/mol (30%) off, and orders only 16 of 21 clear pairs rightly, so it doesn't predict selectivities. Its 22 activation energies are 30 kJ/mol (51%) too low on average. No molecule tested an oxidation, fluoride's attack on Si, or any bond of Si or Ge but Si–O, and nothing tested HfO₂, ZrO₂, a low-k film or any III–V compound but AlN. For bonds of Ge, ωB97M-V rightly makes SiGe slower than Si in TMAH, but with a barrier 40 kJ/mol (46%) too high. That of Ge in H₂O₂ is 57 (83%) too high, which wrongly makes it slower than Si there, though it really etches far faster. In our own tests, three new searches in place of the one, with an earlier and less thorough way of following them up, moved 102 barriers by 4 kJ/mol (6%) on average, 13 of them by over 10, and by at most 26. Converging and vibrating the structures again in a triple-zeta basis on every atom moved 21 smaller cases' barriers by 1.2 kJ/mol (1.4%) on average, and by at most 4. The forces leave out the grid's response. Adding it, on a finer grid, moved 34 structures' free energies by 0.3 kJ/mol on average (0.4% of a typical barrier), and by at most 3.", "separate_reactants": {"about": "The zero of every level is the cluster alone at 1 mol/L, and the etchant together with its waters at 1 mol/L, each in the continuum.", "cluster": {"centre": "Ge2", "centre's_charge": 0.97, "centre's_neighbours": [{"atoms": "Ge2–Ge5", "group": "GeH₃, which leaves", "length_ang": 2.445, "bond_order": 0.94, "charge": 0.29}, {"atoms": "Ge2–O1", "group": "OH", "length_ang": 1.816, "bond_order": 0.78, "charge": -0.88, "hydrogen_bonds_accepted": 0, "angle_from_the_leaving_atom": 106}, {"atoms": "Ge2–F3", "group": "F", "length_ang": 1.824, "bond_order": 0.57, "charge": -0.61, "hydrogen_bonds_accepted": 0, "angle_from_the_leaving_atom": 105}, {"atoms": "Ge2–Ge4", "group": "GeH₃", "length_ang": 2.45, "bond_order": 0.93, "charge": 0.27, "angle_from_the_leaving_atom": 126}], "highest_filled_eV": -9.304, "lowest_empty_eV": 0.899}, "etchant_with_its_waters": {"molecules": "F⁻ + 3 H₂O", "highest_filled_eV": -11.043, "imaginary_modes_counted_as_real_per_cm": ["44i"]}}, "mechanism": "associative: the centre takes a new group, and the bond breaks afterwards", "lowest_path_found": [{"point": "the reactants' complex", "molecules": "Ge₃H₇OF + F⁻ + 3 H₂O", "free_energy_at_25_C_kJ_per_mol": {"ωB97M-V": 26.2, "PBE0-D3(BJ)": 24.5, "r²SCAN-D4": 19.5, "LC-ωPBE-D3(BJ)": 29.5, "ωB97M-V in C-PCM": 26.0}, "energy_without_thermal_terms_by_ωB97M-V_kJ_per_mol": -46.2, "centre": "Ge2", "centre's_charge": 0.95, "centre's_neighbours": [{"atoms": "Ge2–Ge5", "group": "GeH₃, which leaves", "length_ang": 2.451, "bond_order": 0.93, "charge": 0.25}, {"atoms": "Ge2–O1", "group": "OH", "length_ang": 1.8, "bond_order": 0.81, "charge": -0.87, "hydrogen_bonds_accepted": 1, "angle_from_the_leaving_atom": 113}, {"atoms": "Ge2–F3", "group": "F", "length_ang": 1.838, "bond_order": 0.55, "charge": -0.59, "hydrogen_bonds_accepted": 1, "angle_from_the_leaving_atom": 104}, {"atoms": "Ge2–Ge4", "group": "GeH₃", "length_ang": 2.444, "bond_order": 0.94, "charge": 0.29, "angle_from_the_leaving_atom": 124}]}, {"point": "saddle 1", "what": "Between the two ends of its descents, Ge2–F6 forms.", "unstable_mode_per_cm": "57i", "that_mode_mostly_changes": ["Ge2–F6"], "free_energy_at_25_C_kJ_per_mol": {"ωB97M-V": 26.4, "PBE0-D3(BJ)": 27.2, "r²SCAN-D4": 22.9, "LC-ωPBE-D3(BJ)": 29.5, "ωB97M-V in C-PCM": 31.7}, "energy_without_thermal_terms_by_ωB97M-V_kJ_per_mol": -38.8, "centre": "Ge2", "centre's_charge": 0.99, "centre's_neighbours": [{"atoms": "Ge2–Ge5", "group": "GeH₃, which leaves", "length_ang": 2.453, "bond_order": 0.92, "charge": 0.25}, {"atoms": "Ge2–O1", "group": "OH", "length_ang": 1.813, "bond_order": 0.75, "charge": -0.9, "hydrogen_bonds_accepted": 0, "angle_from_the_leaving_atom": 112}, {"atoms": "Ge2–F3", "group": "F", "length_ang": 1.821, "bond_order": 0.58, "charge": -0.61, "hydrogen_bonds_accepted": 0, "angle_from_the_leaving_atom": 104}, {"atoms": "Ge2–Ge4", "group": "GeH₃", "length_ang": 2.455, "bond_order": 0.92, "charge": 0.26, "angle_from_the_leaving_atom": 123}, {"atoms": "Ge2–F6", "group": "F", "length_ang": 2.983, "bond_order": 0.04, "charge": -0.66, "hydrogen_bonds_accepted": 4, "angle_from_the_leaving_atom": 85}]}, {"point": "intermediate 1", "what": "an adduct", "molecules": "Ge₃H₇OF₂⁻ + 3 H₂O", "free_energy_at_25_C_kJ_per_mol": {"ωB97M-V": 15.7, "PBE0-D3(BJ)": 22.3, "r²SCAN-D4": 11.9, "LC-ωPBE-D3(BJ)": 23.1, "ωB97M-V in C-PCM": 10.7}, "energy_without_thermal_terms_by_ωB97M-V_kJ_per_mol": -57.1, "centre": "Ge2", "centre's_charge": 0.99, "centre's_neighbours": [{"atoms": "Ge2–Ge5", "group": "GeH₃, which leaves", "length_ang": 2.443, "bond_order": 0.93, "charge": 0.24}, {"atoms": "Ge2–O1", "group": "OH", "length_ang": 1.846, "bond_order": 0.69, "charge": -0.84, "hydrogen_bonds_accepted": 1, "angle_from_the_leaving_atom": 116}, {"atoms": "Ge2–F3", "group": "F", "length_ang": 2.023, "bond_order": 0.35, "charge": -0.67, "hydrogen_bonds_accepted": 1, "angle_from_the_leaving_atom": 89}, {"atoms": "Ge2–Ge4", "group": "GeH₃", "length_ang": 2.44, "bond_order": 0.93, "charge": 0.26, "angle_from_the_leaving_atom": 128}, {"atoms": "Ge2–F6", "group": "F", "length_ang": 1.95, "bond_order": 0.41, "charge": -0.65, "hydrogen_bonds_accepted": 1, "angle_from_the_leaving_atom": 94}]}, {"point": "saddle 2", "what": "Between the two ends of its descents, Ge2–O8 forms and Ge2–Ge5 breaks.", "unstable_mode_per_cm": "93i", "that_mode_mostly_changes": ["Ge2–O8"], "free_energy_at_25_C_kJ_per_mol": {"ωB97M-V": 120.9, "PBE0-D3(BJ)": 133.2, "r²SCAN-D4": 122.4, "LC-ωPBE-D3(BJ)": 149.3, "ωB97M-V in C-PCM": 116.5}, "energy_without_thermal_terms_by_ωB97M-V_kJ_per_mol": 56.9, "centre": "Ge2", "centre's_charge": 1.42, "centre's_neighbours": [{"atoms": "Ge2–Ge5", "group": "GeH₃, which leaves", "length_ang": 4.381, "bond_order": 0, "charge": -0.45}, {"atoms": "Ge2–O1", "group": "OH", "length_ang": 1.777, "bond_order": 0.81, "charge": -0.86, "hydrogen_bonds_accepted": 0, "angle_from_the_leaving_atom": 63}, {"atoms": "Ge2–F3", "group": "F", "length_ang": 1.806, "bond_order": 0.57, "charge": -0.57, "hydrogen_bonds_accepted": 1, "angle_from_the_leaving_atom": 140}, {"atoms": "Ge2–Ge4", "group": "GeH₃", "length_ang": 2.452, "bond_order": 0.9, "charge": 0.32, "angle_from_the_leaving_atom": 68}, {"atoms": "Ge2–F6", "group": "F", "length_ang": 1.789, "bond_order": 0.61, "charge": -0.59, "hydrogen_bonds_accepted": 0, "angle_from_the_leaving_atom": 121}, {"atoms": "Ge2–O8", "group": "OH₂", "length_ang": 3.014, "bond_order": 0.06, "charge": -0.8, "hydrogen_bonds_accepted": 1, "angle_from_the_leaving_atom": 56}], "other_imaginary_modes_counted_as_real_per_cm": ["19i"]}, {"point": "intermediate 2", "what": "an intermediate with the bond broken and a new group on the centre", "molecules": "Ge₂H₆O₂F₂ + GeH₃⁻ + 2 H₂O", "free_energy_at_25_C_kJ_per_mol": {"ωB97M-V": 106.6, "PBE0-D3(BJ)": 113.5, "r²SCAN-D4": 99.3, "LC-ωPBE-D3(BJ)": 129.2, "ωB97M-V in C-PCM": 90.4}, "energy_without_thermal_terms_by_ωB97M-V_kJ_per_mol": 41.6, "centre": "Ge2", "centre's_charge": 1.42, "centre's_neighbours": [{"atoms": "Ge2–Ge5", "group": "GeH₃, which leaves", "length_ang": 4.387, "bond_order": 0, "charge": -0.4}, {"atoms": "Ge2–O1", "group": "OH", "length_ang": 1.813, "bond_order": 0.72, "charge": -0.84, "hydrogen_bonds_accepted": 1, "angle_from_the_leaving_atom": 131}, {"atoms": "Ge2–F3", "group": "F", "length_ang": 1.871, "bond_order": 0.49, "charge": -0.65, "hydrogen_bonds_accepted": 0, "angle_from_the_leaving_atom": 136}, {"atoms": "Ge2–Ge4", "group": "GeH₃", "length_ang": 2.439, "bond_order": 0.91, "charge": 0.28, "angle_from_the_leaving_atom": 71}, {"atoms": "Ge2–F6", "group": "F", "length_ang": 1.795, "bond_order": 0.59, "charge": -0.59, "hydrogen_bonds_accepted": 0, "angle_from_the_leaving_atom": 67}, {"atoms": "Ge2–O8", "group": "OH₂", "length_ang": 2.102, "bond_order": 0.35, "charge": -0.72, "hydrogen_bonds_accepted": 0, "angle_from_the_leaving_atom": 47}], "imaginary_modes_counted_as_real_per_cm": ["26i", "18i"]}, {"point": "saddle 3", "what": "Between the two ends of its descents, H19 moves from O8 to Ge5.", "unstable_mode_per_cm": "1294i", "that_mode_mostly_changes": ["O8–H19", "Ge5–H19"], "free_energy_at_25_C_kJ_per_mol": {"ωB97M-V": 116.0, "PBE0-D3(BJ)": 118.3, "r²SCAN-D4": 96.9, "LC-ωPBE-D3(BJ)": 131.5, "ωB97M-V in C-PCM": 96.5}, "energy_without_thermal_terms_by_ωB97M-V_kJ_per_mol": 57.4, "centre": "Ge2", "centre's_charge": 1.42, "centre's_neighbours": [{"atoms": "Ge2–Ge5", "group": "GeH₃, which leaves", "length_ang": 4.416, "bond_order": 0, "charge": -0.12}, {"atoms": "Ge2–O1", "group": "OH", "length_ang": 1.822, "bond_order": 0.7, "charge": -0.84, "hydrogen_bonds_accepted": 1, "angle_from_the_leaving_atom": 61}, {"atoms": "Ge2–F3", "group": "F", "length_ang": 1.91, "bond_order": 0.45, "charge": -0.67, "hydrogen_bonds_accepted": 0, "angle_from_the_leaving_atom": 135}, {"atoms": "Ge2–Ge4", "group": "GeH₃", "length_ang": 2.44, "bond_order": 0.9, "charge": 0.25, "angle_from_the_leaving_atom": 134}, {"atoms": "Ge2–F6", "group": "F", "length_ang": 1.803, "bond_order": 0.58, "charge": -0.6, "hydrogen_bonds_accepted": 0, "angle_from_the_leaving_atom": 75}, {"atoms": "Ge2–O8", "group": "OH₂", "length_ang": 1.967, "bond_order": 0.48, "charge": -0.79, "hydrogen_bonds_accepted": 0, "angle_from_the_leaving_atom": 38}], "other_changing_bonds": [{"atoms": "Ge5–H19", "length_ang": 1.855, "bond_order": 0.55}, {"atoms": "O8–H19", "length_ang": 1.246, "bond_order": 0.39}]}, {"point": "the products' complex", "molecules": "Ge₂H₅O₂F₂⁻ + GeH₄ + 2 H₂O", "free_energy_at_25_C_kJ_per_mol": {"ωB97M-V": 0.2, "PBE0-D3(BJ)": 19.9, "r²SCAN-D4": 0.1, "LC-ωPBE-D3(BJ)": 8.2, "ωB97M-V in C-PCM": -11.0}, "energy_without_thermal_terms_by_ωB97M-V_kJ_per_mol": -64.3, "centre": "Ge2", "centre's_charge": 1.41, "centre's_neighbours": [{"atoms": "Ge2–Ge5", "group": "GeH₄, which leaves", "length_ang": 4.27, "bond_order": 0, "charge": 0.38}, {"atoms": "Ge2–O1", "group": "OH", "length_ang": 1.829, "bond_order": 0.69, "charge": -0.86, "hydrogen_bonds_accepted": 1}, {"atoms": "Ge2–F3", "group": "F", "length_ang": 1.952, "bond_order": 0.39, "charge": -0.65, "hydrogen_bonds_accepted": 1}, {"atoms": "Ge2–Ge4", "group": "GeH₃", "length_ang": 2.436, "bond_order": 0.9, "charge": 0.22}, {"atoms": "Ge2–F6", "group": "F", "length_ang": 1.899, "bond_order": 0.45, "charge": -0.68, "hydrogen_bonds_accepted": 0}, {"atoms": "Ge2–O8", "group": "OH", "length_ang": 1.814, "bond_order": 0.73, "charge": -0.88, "hydrogen_bonds_accepted": 0}]}], "barrier": {"at_25_C_kJ_per_mol": {"ωB97M-V": 120.9, "LC-ωPBE-D3(BJ)": 149.3}, "range_over_the_methods_kJ_per_mol": 32.8, "that_range_as_percent_of_ωB97M-V's_barrier": 27, "by_ωB97M-V_it_runs": "from the separate reactants to saddle 2", "its_parts_by_ωB97M-V_kJ_per_mol": {"energy_in_a_vacuum": 1.2, "the_continuum": 55.7, "zero_point_energy": 6.0, "thermal_enthalpy": -1.6, "minus_T_times_entropy": 59.7}, "the_same_rise_by_the_structures'_B3LYP-D4_kJ_per_mol": 150.8}, "rates": [{"celsius": 25, "barrier_by_ωB97M-V_kJ_per_mol": 120.9, "log10_of_the_rate_per_second_with_1_mol_per_L_of_etchant": {"ωB97M-V": -8.4, "PBE0-D3(BJ)": -10.5, "r²SCAN-D4": -8.7, "LC-ωPBE-D3(BJ)": -13.4, "ωB97M-V in C-PCM": -7.6}, "log10_of_the_dilute_rate_constant_from_the_separate_reactants_by_ωB97M-V_L_per_mol_s": -8.4}, {"celsius": 80, "barrier_by_ωB97M-V_kJ_per_mol": 131.6, "log10_of_the_rate_per_second_with_1_mol_per_L_of_etchant": {"ωB97M-V": -6.6, "PBE0-D3(BJ)": -8.4, "r²SCAN-D4": -6.8, "LC-ωPBE-D3(BJ)": -10.8, "ωB97M-V in C-PCM": -5.9}}], "another_path": {"mechanism": "associative: the centre takes a new group, and the bond breaks afterwards", "points": ["the reactants' complex", "saddle 1", "intermediate 1", {"point": "held point 1", "what": "No lower saddle was found for this part, in which Ge2–Ge5 breaks. In its place this is the structure relaxed with Ge2–Ge5 held apart, from which DFT falls to the bonded side when it's let go.", "force_left_on_that_bond_eV_per_ang": 0.02, "free_energy_at_25_C_kJ_per_mol": {"ωB97M-V": 112.8, "PBE0-D3(BJ)": 117.9, "r²SCAN-D4": 109.1, "LC-ωPBE-D3(BJ)": 137.7, "ωB97M-V in C-PCM": 102.2}, "energy_without_thermal_terms_by_ωB97M-V_kJ_per_mol": 43.4, "centre": "Ge2", "centre's_charge": 1.43, "centre's_neighbours": [{"atoms": "Ge2–Ge5", "group": "GeH₃, which leaves", "length_ang": 3.999, "bond_order": 0, "charge": -0.41}, {"atoms": "Ge2–O1", "group": "OH", "length_ang": 1.777, "bond_order": 0.81, "charge": -0.85, "hydrogen_bonds_accepted": 1, "angle_from_the_leaving_atom": 88}, {"atoms": "Ge2–F3", "group": "F", "length_ang": 1.786, "bond_order": 0.61, "charge": -0.59, "hydrogen_bonds_accepted": 0, "angle_from_the_leaving_atom": 68}, {"atoms": "Ge2–Ge4", "group": "GeH₃", "length_ang": 2.446, "bond_order": 0.9, "charge": 0.32, "angle_from_the_leaving_atom": 73}, {"atoms": "Ge2–F6", "group": "F", "length_ang": 1.786, "bond_order": 0.61, "charge": -0.59, "hydrogen_bonds_accepted": 0, "angle_from_the_leaving_atom": 165}]}, {"point": "intermediate 3", "what": "an intermediate with the bond broken and a new group on the centre", "molecules": "Ge₂H₄OF₂ + GeH₃⁻ + 3 H₂O", "free_energy_at_25_C_kJ_per_mol": {"ωB97M-V": 111.0, "PBE0-D3(BJ)": 114.0, "r²SCAN-D4": 106.8, "LC-ωPBE-D3(BJ)": 135.1, "ωB97M-V in C-PCM": 102.4}, "energy_without_thermal_terms_by_ωB97M-V_kJ_per_mol": 42.9, "centre": "Ge2", "centre's_charge": 1.44, "centre's_neighbours": [{"atoms": "Ge2–Ge5", "group": "GeH₃, which leaves", "length_ang": 4.758, "bond_order": 0, "charge": -0.4}, {"atoms": "Ge2–O1", "group": "OH", "length_ang": 1.763, "bond_order": 0.85, "charge": -0.89, "hydrogen_bonds_accepted": 0, "angle_from_the_leaving_atom": 90}, {"atoms": "Ge2–F3", "group": "F", "length_ang": 1.804, "bond_order": 0.57, "charge": -0.58, "hydrogen_bonds_accepted": 1, "angle_from_the_leaving_atom": 83}, {"atoms": "Ge2–Ge4", "group": "GeH₃", "length_ang": 2.449, "bond_order": 0.9, "charge": 0.31, "angle_from_the_leaving_atom": 58}, {"atoms": "Ge2–F6", "group": "F", "length_ang": 1.782, "bond_order": 0.62, "charge": -0.59, "hydrogen_bonds_accepted": 0, "angle_from_the_leaving_atom": 170}]}, {"point": "saddle 4", "what": "Between the two ends of its descents, H10 moves from O1 to Ge5.", "unstable_mode_per_cm": "1293i", "that_mode_mostly_changes": ["O1–H10", "Ge5–H10"], "free_energy_at_25_C_kJ_per_mol": {"ωB97M-V": 123.1, "PBE0-D3(BJ)": 119.9, "r²SCAN-D4": 104.6, "LC-ωPBE-D3(BJ)": 137.0, "ωB97M-V in C-PCM": 111.7}, "energy_without_thermal_terms_by_ωB97M-V_kJ_per_mol": 73.3, "centre": "Ge2", "centre's_charge": 1.41, "centre's_neighbours": [{"atoms": "Ge2–Ge5", "group": "GeH₃, which leaves", "length_ang": 4.267, "bond_order": 0, "charge": -0.12}, {"atoms": "Ge2–O1", "group": "OH", "length_ang": 1.748, "bond_order": 0.9, "charge": -0.89, "hydrogen_bonds_accepted": 2, "angle_from_the_leaving_atom": 38}, {"atoms": "Ge2–F3", "group": "F", "length_ang": 1.797, "bond_order": 0.59, "charge": -0.6, "hydrogen_bonds_accepted": 0, "angle_from_the_leaving_atom": 83}, {"atoms": "Ge2–Ge4", "group": "GeH₃", "length_ang": 2.442, "bond_order": 0.91, "charge": 0.3, "angle_from_the_leaving_atom": 160}, {"atoms": "Ge2–F6", "group": "F", "length_ang": 1.797, "bond_order": 0.59, "charge": -0.6, "hydrogen_bonds_accepted": 0, "angle_from_the_leaving_atom": 79}], "other_changing_bonds": [{"atoms": "O1–H10", "length_ang": 1.243, "bond_order": 0.39}, {"atoms": "Ge5–H10", "length_ang": 1.844, "bond_order": 0.55}], "other_imaginary_modes_counted_as_real_per_cm": ["25i"]}, "the products' complex"], "barrier_at_25_C_kJ_per_mol": {"ωB97M-V": 123.1, "PBE0-D3(BJ)": 119.9, "r²SCAN-D4": 109.1, "LC-ωPBE-D3(BJ)": 137.7, "ωB97M-V in C-PCM": 111.7}}, "net_reaction": {"about": "That bond's reaction with the neutral reagent, between separate molecules in the continuum with no explicit water, each at 1 mol/L but for water, which is pure. Against eight measured equilibria, ωB97M-V's net reactions are 28 kJ/mol (109%) too favourable for the four in which HF replaces a borate's OH, and 6 (47%) off on average for the rest. Against the NBS tables (Wagman et al., J. Phys. Chem. Ref. Data 11, Suppl. 2, 1982), ωB97M-V in SMD hydrates a lone HF 14 kJ/mol (43%) too weakly, and a water 4 kJ/mol (16%) too strongly, which by itself makes the side with HF too high.", "smiles": "F + [OH][Ge]([F])([GeH3])[GeH3] >> [GeH4] + [OH][Ge]([F])([F])[GeH3]", "free_energy_at_25_C_kJ_per_mol": {"ωB97M-V": -52.9, "PBE0-D3(BJ)": -39.0, "r²SCAN-D4": -53.5, "LC-ωPBE-D3(BJ)": -47.8, "CCSD(T)": -44.2, "ωB97M-V in C-PCM": -50.1}, "energy_without_thermal_terms_by_ωB97M-V_kJ_per_mol": -40.6}, "other_saddles_or_held_points": {"about": "These are the structures' own B3LYP-D4 energies, with no thermal terms, above the reactants' complex. None is on the paths above.", "list": [{"between": ["intermediate 3", "intermediate 2"], "is_a_saddle": true, "energy_kJ_per_mol": 123.9, "changing_bonds_ang": ["Ge–O 3.03"]}]}, "starts_in_the_search": 8830, "series": ["Ge(GeH₃)–GeH₃, with OH or F on the centre, in which what changes is the number of F groups on the centre", "Ge(GeH₃)(OH)F–GeH₃ with each etchant"], "structures_ang": {"the separate cluster": ["O -1.990 0.228 -0.799", "Ge -0.209 0.213 -0.445", "F 0.471 0.876 -2.003", "Ge 0.641 -2.082 -0.338", "Ge 0.172 1.975 1.207", "H -2.267 -0.562 -1.291", "H 2.178 -2.042 -0.369", "H 0.099 -2.859 -1.550", "H 0.154 -2.727 0.970", "H -0.319 1.479 2.577", "H 1.679 2.272 1.261", "H -0.609 3.229 0.779"], "the reactants' complex": ["O -1.387 0.165 0.547", "Ge -0.264 1.199 -0.407", "F -1.062 1.180 -2.062", "Ge -0.521 3.492 0.401", "Ge 1.910 0.131 -0.781", "F -1.252 -2.284 -0.193", "O 0.075 -0.637 2.878", "O -1.267 -1.614 -2.736", "O 0.755 -2.883 1.314", "H -1.350 -0.801 0.259", "H 0.017 3.564 1.840", "H 0.288 4.429 -0.511", "H -2.011 3.872 0.368", "H 1.717 -1.303 -1.297", "H 2.689 0.965 -1.816", "H 2.674 0.117 0.554", "H -0.490 -0.227 2.191", "H 0.401 -1.447 2.424", "H -1.254 -1.905 -1.786", "H -1.220 -0.644 -2.678", "H 1.555 -2.682 0.806", "H -0.001 -2.687 0.687"], "saddle 1": ["O 1.479 -0.856 1.443", "Ge -0.208 -0.222 1.646", "F -0.331 -0.529 3.436", "Ge -1.888 -1.722 0.669", "Ge -0.309 2.222 1.449", "F 1.045 -0.133 -1.059", "O -0.977 0.792 -2.462", "O 2.651 1.948 -1.050", "O 0.908 -2.602 -1.965", "H 1.657 -0.716 0.485", "H -3.018 -1.926 1.695", "H -2.467 -1.101 -0.612", "H -1.234 -3.078 0.343", "H -0.839 2.610 0.061", "H -1.258 2.760 2.537", "H 1.102 2.805 1.657", "H -0.226 0.445 -1.914", "H -1.766 0.408 -2.055", "H 2.426 2.436 -0.244", "H 2.039 1.167 -1.047", "H 0.258 -3.036 -1.393", "H 0.957 -1.673 -1.621"], "intermediate 1": ["O 1.238 0.350 0.890", "Ge 0.281 -0.934 -0.029", "F 1.353 -0.376 -1.651", "Ge 1.320 -3.137 -0.169", "Ge -1.745 -0.143 -1.140", "F -0.628 -1.304 1.656", "O -0.295 2.596 1.208", "O -1.938 0.822 2.723", "O 1.409 2.279 -1.994", "H 1.978 0.636 0.331", "H 2.850 -2.987 -0.038", "H 1.008 -3.766 -1.541", "H 0.812 -4.082 0.939", "H -3.013 -0.518 -0.349", "H -1.695 1.391 -1.301", "H -1.834 -0.772 -2.546", "H -0.798 2.671 0.383", "H 0.292 1.810 1.067", "H -1.507 0.010 2.375", "H -1.453 1.540 2.266", "H 1.382 1.298 -1.887", "H 0.981 2.616 -1.193"], "saddle 2": ["O -1.492 -2.083 0.757", "Ge -0.791 -0.673 1.580", "F 0.819 -1.269 2.142", "Ge -0.686 1.692 0.944", "Ge -2.987 0.102 -2.131", "F -1.661 -0.830 3.135", "O 2.673 0.241 -0.960", "O 0.334 -1.201 -1.165", "O 2.860 0.607 1.763", "H -1.045 -2.143 -0.111", "H 0.242 2.298 2.005", "H -2.122 2.206 1.062", "H -0.111 1.774 -0.466", "H -1.442 0.282 -2.576", "H -2.916 -1.500 -2.283", "H -3.507 0.303 -3.644", "H 3.454 -0.261 -1.238", "H 2.802 0.401 0.007", "H -0.249 -0.653 -1.726", "H 1.183 -0.698 -1.104", "H 2.453 1.460 1.984", "H 2.190 -0.054 2.024"], "intermediate 2": ["O 2.344 0.084 1.048", "Ge 0.665 0.727 1.284", "F 1.317 2.215 2.212", "Ge -0.649 1.995 -0.332", "Ge -3.235 -1.203 0.733", "F -0.041 0.111 2.815", "O 3.082 -0.247 -1.584", "O 0.074 -1.158 0.567", "O 0.662 -1.404 -2.028", "H 2.977 0.718 1.426", "H -1.837 2.595 0.431", "H 0.263 3.104 -0.879", "H -1.119 1.053 -1.447", "H -3.913 0.201 1.092", "H -4.159 -2.053 1.725", "H -4.148 -1.465 -0.555", "H 3.822 -0.872 -1.627", "H 2.890 -0.137 -0.621", "H -0.936 -1.244 0.636", "H 0.276 -1.273 -0.410", "H 1.562 -0.989 -1.998", "H 0.102 -0.759 -2.488"], "saddle 3": ["O 1.259 1.135 -0.138", "Ge -0.485 1.661 -0.175", "F 0.116 3.466 -0.020", "Ge -1.973 1.951 1.738", "Ge 0.748 -1.840 -2.568", "F -0.984 2.063 -1.860", "O 2.018 -1.222 0.988", "O -1.000 -0.185 -0.617", "O -0.602 -1.722 1.649", "H 1.822 1.902 0.055", "H -2.786 0.671 1.989", "H -1.102 2.279 2.963", "H -2.913 3.131 1.437", "H 1.999 -2.511 -1.871", "H 1.476 -1.137 -3.778", "H 0.160 -3.101 -3.311", "H 2.189 -1.810 0.235", "H 1.789 -0.354 0.569", "H -0.318 -0.824 -1.442", "H -0.964 -0.752 0.196", "H 0.373 -1.603 1.525", "H -0.821 -1.199 2.436"], "the products' complex": ["O 0.720 -2.361 -1.128", "Ge -0.345 -0.906 -0.824", "F 0.215 -1.043 1.041", "Ge 0.532 1.355 -1.055", "Ge -3.018 1.710 1.237", "F -0.952 -0.996 -2.621", "O 2.648 -0.144 1.652", "O -2.022 -1.350 -0.291", "O 3.402 -1.764 -0.557", "H -3.472 3.034 1.883", "H -0.351 2.156 -2.027", "H 1.956 1.249 -1.633", "H 0.585 2.060 0.310", "H -2.591 1.973 -0.216", "H -4.188 0.711 1.259", "H -1.834 1.138 2.031", "H 0.626 -2.620 -2.059", "H 1.720 -0.433 1.480", "H -2.039 -1.395 0.678", "H 2.654 0.800 1.433", "H 2.483 -2.013 -0.803", "H 3.272 -1.163 0.207"], "held point 1": ["O -1.791 -0.552 0.139", "Ge -0.849 -1.653 -0.889", "F -0.315 -0.639 -2.258", "Ge 0.822 -3.222 -0.038", "Ge 2.406 0.489 0.011", "F -2.183 -2.485 -1.737", "O -0.366 2.988 0.841", "O -0.272 0.463 2.089", "O -2.330 1.983 -0.851", "H -1.256 -0.220 0.921", "H 0.211 -4.614 -0.258", "H 0.994 -2.884 1.443", "H 2.085 -2.996 -0.870", "H 1.989 1.982 -0.436", "H 3.890 0.918 0.442", "H 2.830 0.044 -1.466", "H -1.077 2.715 0.213", "H 0.463 2.773 0.375", "H 0.583 0.220 1.653", "H -0.372 1.407 1.822", "H -3.228 2.238 -0.588", "H -2.233 1.046 -0.558"], "intermediate 3": ["O -1.182 -2.223 0.666", "Ge -0.966 -1.046 1.961", "F 0.801 -1.091 2.320", "Ge -1.849 1.238 1.982", "Ge 0.383 2.188 -1.258", "F -1.511 -2.018 3.351", "O 1.997 -1.899 -1.687", "O -0.682 -1.338 -1.795", "O 2.462 -0.039 0.265", "H -1.028 -1.848 -0.252", "H -2.931 1.227 3.067", "H -2.412 1.480 0.582", "H -0.664 2.139 2.330", "H 0.806 2.858 -2.652", "H -0.874 1.412 -1.902", "H -0.507 3.431 -0.785", "H 2.520 -1.655 -2.466", "H 2.243 -1.236 -0.992", "H -0.744 -0.363 -1.822", "H 0.289 -1.527 -1.847", "H 1.888 0.689 -0.097", "H 1.961 -0.380 1.029"], "saddle 4": ["O 0.132 0.553 -0.568", "Ge 1.334 -0.713 -0.650", "F 1.860 -0.789 -2.366", "Ge 0.925 -2.941 0.262", "Ge 0.748 3.422 -1.524", "F 2.841 -0.004 0.025", "O -2.339 -1.417 1.868", "O -0.804 0.857 1.979", "O -2.386 -0.646 -0.882", "H 0.408 1.693 -0.977", "H 2.228 -3.734 0.113", "H -0.221 -3.544 -0.557", "H 0.537 -2.737 1.731", "H 0.118 4.608 -0.698", "H 0.319 3.853 -2.979", "H 2.256 3.882 -1.543", "H -1.756 -0.631 2.013", "H -1.745 -2.179 1.945", "H -0.424 0.790 1.064", "H -0.036 0.848 2.570", "H -1.523 -0.175 -0.856", "H -2.471 -0.997 0.030"]}, "run_times": ["search by a learned potential (OrbMol-v2) plus a model of solvation, 3 runs (10 to 22 atoms): 44 to 1,056 s each on 16 vCPUs (AMD EPYC, Intel Xeon).", "convergence of saddles, with the descents to their ends, by B3LYP-D4 in C-PCM water, in PySCF, 7 runs (22 atoms): 617 to 2,207 s each on 8 vCPUs (AMD EPYC, Intel Xeon).", "relaxation of the lowest candidates by B3LYP-D4 in C-PCM water, in PySCF, 6 runs (22 atoms): 57 to 787 s each on 8 vCPUs (AMD EPYC, Intel Xeon).", "vibrations by B3LYP-D4 in C-PCM water, in PySCF, 11 runs (12 to 22 atoms): 124 to 1,143 s each on 16 vCPUs (AMD EPYC, Intel Xeon).", "def2-TZVPD single points in PySCF, in four functionals in SMD water, and in ωB97M-V also in C-PCM and a vacuum, 17 runs (2 to 22 atoms): 11 to 984 s each on 4 vCPUs (AMD EPYC, Intel Xeon).", "relaxation of the lowest candidates by B3LYP-D4 in C-PCM water, in PySCF, 5 runs (2 to 12 atoms): 12 to 259 s each on 4 vCPUs (AMD EPYC, Intel Xeon).", "vibrations by B3LYP-D4 in C-PCM water, in PySCF, 4 runs (2 to 10 atoms): 7 to 174 s each on 4 vCPUs (AMD EPYC, Intel Xeon).", "search by a learned potential (OrbMol-v2) plus a model of solvation, 3 runs (2 to 9 atoms): 11 to 168 s each on 4 vCPUs (AMD EPYC)."]}